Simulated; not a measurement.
{"formula": "Pb6CdTeO10", "space_group": "C222_1", "property": "orbital make-up of the electronic states", "method": {"name": "r²SCAN, with Löwdin's projections of the states", "program": "our DFT code", "known_error": "In our tests on 61 crystals, our DFT code and VASP agreed within 0.05 eV on a centre and 1 point on a share nine times in ten, but another choice of orbitals often changes a share by 10 to 60% of itself, and typically moves a centre by 0.1 eV, or by 0.3 for an early metal's d and 0.7 for a metal's p."}, "notes": ["Our DFT code projects the states on free atoms' orbitals, made orthogonal by Löwdin's method, and our own script averages over energy, so counts and shares are approximate.", "A shell's centre is the mean energy of the middle 80% of its filled states, over all its element's atoms, and its marks are the means around their 10% and 90% points. Its count includes its share of the bonds, so a formally empty shell has one too.", "What a shell has below the lowest energy that is counted, as in the 2s bands of N, O and F, is left out, so its count can be short.", "In our tests against measurement (in arXiv:1505.05245 and arXiv:2007.11150), r²SCAN put the d states of Zn and Cd 1.6 to 3.2 eV too high.", "Energies are from the valence-band top, and states are counted down to −12 eV, or −17 for Pb 6s, Cd 4d and Te 5s. A shell may have gaps between its marks, so its centre is a mean and needn't be a level. Weight in a distant band can pull a mark far out, and the centre too.", "The shares of the highest filled and the lowest empty state are means over any states that are degenerate with them. Those within 0.3 eV can differ, since a flatter band nearby can outweigh that state.", "The rest of the states lies in shells that aren't named, such as most elements' outer s, or in no orbital, as between the atoms. Most metals' empty p shells aren't projected on, so their neighbours' counts and shares take in part of that weight.", "These states are calculated without spin–orbit coupling, which would split Pb 6p and Te 5p.", "The remaining notes are on the crystal's structure and ground state.", "The gap in r²SCAN is typically 20 to 30% too narrow, by our tests.", "With spin–orbit coupling a gap in r²SCAN is usually too narrow, so it needn't be nearer the real one than the gap without."], "caution": "The crystal's structure or ground state is in some doubt; see the notes after the results.", "values": {"filled_shells": {"Pb 6s": {"electrons_per_atom": 1.7, "centre_eV": -5.62, "lower_mark_eV": -7.6, "upper_mark_eV": -0.4}, "Pb 6p": {"electrons_per_atom": 1.1, "centre_eV": -2.59, "lower_mark_eV": -5.6, "upper_mark_eV": -0.5}, "Cd 4d": {"electrons_per_atom": 9.9, "centre_eV": -6.68, "lower_mark_eV": -7.1, "upper_mark_eV": -5.2}, "Te 5s": {"electrons_per_atom": 0.7, "centre_eV": -9.59, "lower_mark_eV": -9.6, "upper_mark_eV": -8.1}, "Te 5p": {"electrons_per_atom": 1.3, "centre_eV": -5.15, "lower_mark_eV": -6.5, "upper_mark_eV": -4.0}, "O 2p": {"electrons_per_atom": 5.0, "centre_eV": -2.33, "lower_mark_eV": -5.9, "upper_mark_eV": -0.5}}, "shares_within_0.3_eV_of_the_valence_band_top_percent": {"O 2p": 66, "Pb 6s": 21, "Pb 6p": 10, "Cd 4d": 1, "the rest": 2}, "shares_within_0.3_eV_of_the_conduction_band_bottom_percent": {"Pb 6p": 70, "O 2p": 8, "Pb 6s": 4, "Te 5p": 2, "the rest": 16}, "shares_of_the_highest_filled_state_percent": {"O 2p": 54, "Pb 6s": 28, "Pb 6p": 16, "the rest": 2}, "shares_of_the_lowest_empty_state_percent": {"Pb 6p": 73, "O 2p": 5, "Pb 6s": 4, "Te 5p": 2, "the rest": 17}}, "structure": {"cell": {"a": 9.233, "b": 11.643, "c": 11.396}, "sites": [["Pb", "4a", 0.1979, 0, 0], ["Pb", "4b", 0, 0.4932, 0.25], ["Pb", "8c", 0.002, 0.2794, 0.9839], ["Pb", "8c", 0.2112, 0.214, 0.2617], ["Cd", "4b", 0, 0.9234, 0.25], ["Te", "4a", 0.8247, 0, 0], ["O", "8c", 0.0186, 0.0603, 0.3985], ["O", "8c", 0.125, 0.3779, 0.6538], ["O", "8c", 0.1459, 0.1728, 0.8712], ["O", "8c", 0.1692, 0.1396, 0.5925], ["O", "8c", 0.184, 0.431, 0.8952]], "relaxed_in": "r²SCAN", "starting_structure": "a calculated one from the Materials Project"}, "ground_state": {"method": "r²SCAN", "program": "our DFT code", "energy_above_hull_meV_per_atom": 1, "magnetic_order": "none"}, "notes_on_the_results": {"notes": ["The remaining notes are on the crystal's structure and ground state.", "The ground state's band edges weren't searched for again with spin–orbit coupling, so its gap with that may be too wide."]}, "run_times": {"this_property": ["Our DFT code, r²SCAN single point with density of states (36 atoms, 48 k-points, 320-point k-mesh for the density of states): 2.7 min on 16 vCPUs (AMD EPYC)."]}}